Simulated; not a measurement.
{"formula": "Mn2Al4Si5O18", "space_group": "Cccm", "property": "magnetic ground state among collinear orders", "method": {"name": "r²SCAN+U (U = 1.7 eV on Mn)", "program": "dft", "known_error": "On oxides and halides with a U in our tests, it told rightly whether a magnet has a net moment or is an antiferromagnet in 158 of 184, missed measured ordered moments by 0.3 μB on average, and gave an order to 10 of 11 that really have none. Its competing phases and elements may have used one too. Put on one zero, their energies agreed within 0.13 meV per atom in nine of ten, but about one magnetic run in fifty ended in another state."}, "notes": ["The moments are spins alone, and a site's is that within a sphere whose radius is about 0.4 of its atom's shortest bond.", "In our tests on oxides of divalent Mn or Ni, the gap in r²SCAN with a U was mostly too narrow, by up to 1.8 eV."], "caution": "Some of these results are doubtful; see the notes after them.", "structure": {"cell": {"a": 9.895, "b": 17.45, "c": 9.308}, "sites": [["Mn", "8h", 0, 0.1628, 0.25], ["Al", "8k", 0.25, 0.25, 0.25], ["Al", "8l", 0.1941, 0.9523, 0], ["Si", "4a", 0, 0, 0.25], ["Si", "8l", 0.0815, 0.6884, 0], ["Si", "8l", 0.2314, 0.365, 0], ["O", "8l", 0.0744, 0.3385, 0], ["O", "8l", 0.1864, 0.6192, 0], ["O", "8l", 0.2482, 0.455, 0], ["O", "16m", 0.0862, 0.0594, 0.3491], ["O", "16m", 0.106, 0.2574, 0.3586], ["O", "16m", 0.1973, 0.1736, 0.1417]], "relaxed_in": "r²SCAN+U (U = 1.7 eV on Mn)", "starting_structure": "a measured one from the Crystallography Open Database"}, "values": {"magnetic_order": "antiferromagnetic", "kind_of_order_is_decided_in_this_method": false, "net_moment_μB_per_formula_unit": 0.0, "site_moments_μB": {"Mn": [4.31, -4.31]}, "list_of_orders": [{"order": "the ground state's order (spins opposed in all of the Mn–Mn pairs at 4.65 Å, none at 5.68 Å and none at 5.81 Å)", "energy_meV_per_magnetic_atom": -0.8}, {"order": "spins opposed in all of the Mn–Mn pairs at 4.65 Å, none at 5.68 Å and half at 5.81 Å", "energy_meV_per_magnetic_atom": -0.8}, {"order": "spins opposed in all of the Mn–Mn pairs at 4.65 Å, none at 5.68 Å and all at 5.81 Å", "energy_meV_per_magnetic_atom": -0.8}, {"order": "spins opposed in all of the Mn–Mn pairs at 4.65 Å, all at 5.68 Å and none at 5.81 Å", "energy_meV_per_magnetic_atom": -0.8}, {"order": "parallel spins", "energy_meV_per_magnetic_atom": 0}]}, "ground_state": {"method": "r²SCAN+U", "program": "dft", "energy_above_hull_meV_per_atom": 11}, "notes_on_the_results": {"notes": ["By their coarse meshes of k-points, the list's energies can be several meV off.", "The lowest orders that were compared lie within 1 meV per magnetic atom of each other, so in this method the crystal would order only below about 10 K, if at all, unless other pairs of spins couple more strongly.", "Its volume ends 5% larger than in the measured structure from which it began, which is beyond the usual error.", "The magnetic order is undecided, since the lowest states are too close to rank with confidence. One of them has a net moment of 5.0 μB per formula unit, and the values are for another. Spins are opposed in all of the Mn–Mn pairs at 4.65 Å and in none at 5.68 Å. The spins form alternating (001) layers, 4.7 Å apart.", "This is the lowest state found from 21 collinear starts. The list's distances and energies, per Mn, are from rougher runs with fewer k-points, on the structure relaxed from parallel spins. With the full k-points, and relaxed only where that promised a gain, this state lies 0.8 meV per Mn below parallel spins. Relaxing this order promised next to no gain, so its structure is the one to which the parallel start relaxed. The gap depends on the order: in r²SCAN+U and on the same k-points, another state, with a net moment of 5.0 μB per formula unit, has a gap that is 0.11 eV narrower. The list leaves out further states, from −0.7 up."]}}